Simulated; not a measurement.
{"formula": "Mo2NiPd6", "space_group": "Fmmm", "property": "magnetocrystalline anisotropy and orbital moments", "method": {"name": "r²SCAN with spin–orbit coupling, in the projected form, by second variation, summed by tetrahedra", "program": "dft", "known_error": "On 20 ferromagnetic metals in our tests, given their measured structures and orders, it had the measured easy direction for 16 and the anisotropy constant within a factor of two for 10, but another order can reverse its sign. r²SCAN has no unique form for spins that can tilt. On 60 random magnets with small cells, in the DFT code but with smearing, older PAW data and coarser k-meshes, the spin–orbit part in its multicollinear form, which we trust less, differed from the projected form's by a median of 21%, and had the other sign for 6. In the projected form, second variation came within 10% of self-consistent runs for 56 of the 58 of those that had both."}, "notes": ["The anisotropy is for 0 K, and includes the dipolar energy. We haven't tested the orbital moments against measurements.", "An element's sites are numbered as they come in the structure.", "The remaining notes are on the crystal's structure and ground state.", "r²SCAN can give a metal moments that are too large, or that the real one lacks, and can choose the wrong order."], "caution": "Some of these results are doubtful; see the notes after them.", "structure": {"cell": {"a": 3.85, "b": 11.579, "c": 11.726}, "sites": [["Mo", "8h", 0, 0.3308, 0], ["Ni", "4a", 0, 0, 0], ["Pd", "8i", 0, 0, 0.3399], ["Pd", "16m", 0, 0.1648, 0.1609]], "relaxed_in": "r²SCAN", "starting_structure": "a calculated one from the Alexandria database"}, "values": {"anisotropy_constant_MJ_per_m3": 0.14, "anisotropy_energy_meV_per_magnetic_atom": 0.11, "easy_axis": "c", "hard_axis": "a", "direction_is_clear_of_the_k_point_error": false, "spin_magnetisation_T": 0.11, "orbital_moments_μB": {"spins along c": {"Mo": 0.002, "Ni": 0.054, "Pd2": 0.003}, "spins along b": {"Mo": 0.004, "Ni": 0.055, "Pd2": 0.005}}}, "ground_state": {"method": "r²SCAN", "program": "dft", "energy_above_hull_meV_per_atom": 37, "magnetic_order": "ferromagnetic"}, "notes_on_the_results": {"notes": ["Spin–orbit coupling is added to the collinear state by second variation. In r²SCAN the spin moments within atomic spheres are Mo 0.18, Ni 0.62, Pd2 0.07 μB.", "The easiest direction comes out as c. Spins along b cost 0.115 meV per magnetic atom more, and along a, the hardest, 1.640. The barrier between the first two is K = 0.141 MJ/m³, to within about 0.072 from the k-points and how they are summed. K is too near its error, so which direction is easier isn't settled.", "In meV per magnetic atom, the energy along b less that along c is made of +0.153 from spin–orbit coupling in second variation with smearing, −0.036 from removing the smearing and −0.002 from the dipolar fields between the atoms (without a sample's shape). Half the change in each element's spin–orbit energy is Mo −0.012, Ni +0.011, Pd +0.151. That splits what two elements cause together equally between them, and would add up to the first part if second order were exact.", "Orbital moments are means over a site's atoms, projected on orthogonalised (Löwdin) atomic orbitals, in second variation, and positive where parallel to the atom's spin.", "The anisotropy field 2|K|/M would be 3.15 T and the hardness 3.75, but no field, magnetic hardness or energy product is given as a value, since K's sign isn't settled.", "The dipolar part is summed over the spin density of the run without spin–orbit coupling. It leaves out each atom's field on itself, taking an atom to be all the points that lie nearest to it.", "In its projected form, r²SCAN sees the spin density only along the direction that is being tested, so a tilt of the spins away from that direction has no exchange field.", "The finest k-mesh has 3,000 points. The directions' energies are summed on it by tetrahedra, which have no smearing but converge more slowly with the k-mesh. The density, the spin and orbital moments and the elements' shares have a Gaussian smearing of 0.1 eV. The PAW data and the cutoff, of 528 eV, are the defaults of the DFT code."]}, "run_times": {"this_property": ["r²SCAN single point (9 atoms, 375 k-points, spin-polarised): 77 s on 4 vCPUs (Intel Xeon).", "NumPy and SciPy, dipolar sum over the spin density: 10 s on 4 vCPUs (Intel Xeon).", "r²SCAN single point with force-theorem magnetic anisotropy, continued from the converged state (9 atoms, 375 k-points, 3,000-point k-mesh for the non-self-consistent bands, spin-polarised): 9.8 min on 4 vCPUs (Intel Xeon).", "Together these used 45 vCPU-minutes."]}}